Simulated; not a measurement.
{"formula": "RbAcCr2O8", "space_group": "P-3m1", "property": "band gap", "method": {"name": "HSE06, without phonons or spin–orbit coupling, but for the values that name the coupling", "program": "dft", "known_error": "We have no test on chromates, and in our tests on 35 oxides of other early transition metals with wide gaps, HSE06 lay 1.0 eV above the measured edge of absorption on average."}, "notes": ["The chromate ion also absorbs light below this gap, by an excitation within the ion, so the gap is no edge of absorption.", "The change that spin–orbit coupling makes to the gap is from HSE06 made self-consistent with it."], "structure": {"cell": {"a": 5.917, "c": 8.115}, "sites": [["Rb", "1a", 0, 0, 0], ["Cr", "2d", "1/3", "2/3", 0.2297], ["Ac", "1b", 0, 0, 0.5], ["O", "2d", "1/3", "2/3", 0.0334], ["O", "6i", 0.1811, 0.8189, 0.2982]], "relaxed_in": "r²SCAN", "starting_structure": "a calculated one from the Alexandria database"}, "values": {"band_gap_eV": 4.29, "gap_type": "direct", "valence_top_at": "Γ", "conduction_bottom_at": "Γ", "least_direct_gap_eV": 4.29, "band_gap_with_spin_orbit_eV": 4.26, "least_direct_gap_with_spin_orbit_eV": 4.26}, "ground_state": {"method": "r²SCAN", "program": "dft", "energy_above_hull_meV_per_atom": 20, "band_gap_eV": 3.18, "band_gap_with_spin_orbit_eV": 3.12, "magnetic_order": "none"}, "run_times": {"this_property": ["HSE06 single point with band energies (12 atoms, 36 k-points, bands at 6 k-points): 18 s on 16 vCPUs (AMD EPYC).", "HSE06 single point (12 atoms, 18 k-points): 9 s on 16 vCPUs (AMD EPYC).", "HSE06+SOC single point (12 atoms, 18 k-points): 2.8 min on 32 vCPUs (Intel Xeon).", "Together these used 97 vCPU-minutes."]}}